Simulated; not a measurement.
{"step": "cyclo[C(CHC)CHCHCHCH]* → CHCHCHC(CH)CHC*", "covered_by": "O*, 4 in the cell, or 3.9 a nm²", "face": "Ru(0001)", "about": "Part of a network of reactions for the thermal atomic layer deposition of Ru on itself. The slab was cut from the crystal at rev-vdW-DF2's lattice (a = 2.711, c = 4.276 Å), and is 6.4 Å thick, with its lowest 50% of atoms held. In rev-vdW-DF2's tests of this slab with Cl, CO and an adatom, a finer k-mesh than the energies' moved an energy of adsorption by up to 0.01 eV (0.5%), a wider cell (where the site was the same) by 0.01 eV (0.6%), and more held layers by 0.07 eV (3.3%), where the percentages are of those energies' mean size.", "method": "Plane-wave PAW DFT in our DFT code. rev-vdW-DF2 made the structures and vibrations, from starts that learned potentials proposed, and r²SCAN+rVV10, optB88-vdW and RPBE are single points on those structures. optB88-vdW is close kin to rev-vdW-DF2, so their agreement shows little. RPBE has no dispersion, so it binds large fragments too weakly, to the slab and to each other. A star marks what is adsorbed. Energies are electronic, with no zero-point energy unless they say so. PET-MAD ran with D3 dispersion. The slab is Ru64, with its lowest 32 atoms held, in a cell of 1.02 nm² by 22.5 Å, with a dipole correction. Its k-mesh is 2×2 shifted for structures and 3×3 shifted for energies, which are extrapolated from a Gaussian smearing of 0.2 eV. Each energy had a search for lower electronic states. rev-vdW-DF2's also tested for a magnet, and the other methods have spin only where it found one. In a bond or a structure the slab's atoms are marked (s) and the layer's (l), and z is from the slab's highest atom under the layer alone. Atoms count as bonded within 1.22 times the sum of their covalent radii plus 0.1 Å, and hollows of different stacking aren't told apart. Wavenumbers are with the slab held still, so by the reduced mass the stretch of a bond to one of its atoms is too low, by up to about half where that atom is much the lighter. The layer is held still too, so the stretch of a heavy atom's bond to one of its light atoms can be several times too low. The layer's copies are spectators, and whatever the equation names is added to them. Every structure has that same count, which stay whole on the slab but are arranged anew, and its energy is taken against the layer alone, as its own search arranged it, which needn't be the lowest way. What is added can squeeze the spectators into the rest of a small cell, which can cost more than on a wide face at this coverage. Only a metal atom that is added, bare or in a complex, may bond to spectators, and not if one of its ligands is their like. Any other bond to one counts as another species, and so as another step. Whether such a layer would form, or last at a process's temperature, isn't tested here. Each reactant and product is at its lowest found, in a cell of its own with the whole layer.", "the_layer_alone_in_rev-vdW-DF2": {"copies_by_their_bonds": {"O to 3 Ru": 4}}, "search": "The learned potential PET-MAD began 18 scans and 40 guesses with the bonds half made, tried tops in 64 further arrangements of the spectators, and refined the lowest. DFT tried 3 of its lowest paths, and a lower one may exist. Moves between sites, of the spectators too, are taken to be faster than the step.", "known_errors": ["Against 15 barriers of small molecules on Ru, Rh, Ir and NiAl, derived from measurements (three are those of functionals that match molecular beams, one of them RPBE), the mean absolute error was 0.41 eV (46% of the mean size) in rev-vdW-DF2, 0.50 (55%) in r²SCAN+rVV10, 0.35 (39%) in optB88-vdW and 0.16 (18%) in RPBE. On average rev-vdW-DF2 put the 7 from the gas 0.56 eV (77%) too low, the 5 splittings on the surface 0.29 eV (31%) too low and the 3 recombinations 0.28 eV (22%) too high. In rev-vdW-DF2, 29 differences between them of over 0.2 eV (0.87 on average) were 58% off, and 86% had the right sign. So rev-vdW-DF2 missed our pass mark (0.2 eV and 25%, with differences under 50% off and 85% right in sign). RPBE met it. Trends between faces are barely tested. No measured case had a halogen, a precursor or a large ligand, or was on Mo or a silicide.", "That check is of clean faces. Among spectators only two values were checked, water's binding among O on Ru and CO's barrier to burning among O on Rh (with 0.44 of a layer, against the measured 0.5), and the mean absolute error was 0.18 eV (20% of the mean size) in rev-vdW-DF2, 0.33 (37%) in r²SCAN+rVV10, 0.18 (21%) in optB88-vdW and 0.27 (30%) in RPBE. These are too few for a pass.", "A lower arrangement may exist. A fragment that is no step's reactant has seldom had such a start.", "Of 161 random states and tops on covered faces, a search twice as long from another seed found one lower by over 0.1 eV for 29 (18%), by 1.12 eV at most, and only a higher one for 25. It found one for 1 of the 2 that had none.", "In 14 random cases with no spin in the narrower cells, VASP's r²SCAN+rVV10 gave the saddles' heights over their two ends within 0.008 eV of this program's on average (1.0% of their mean size), and 0.04 eV at worst."], "outcome": "The top is a saddle that was converged on DFT's forces, with a negative curvature along its mode. DFT relaxations from its two sides gave the structures before and after it. Those could stop at 0.05 eV/Å, so either may be a shelf and no true minimum.", "top_above_the_reactants_eV": {"covered": {"rev-vdW-DF2": 1.13, "r²SCAN+rVV10": 1.17, "optB88-vdW": 1.21, "RPBE": 1.18, "range": "0.08 eV, 7% of their mean size (0.08 eV without RPBE)"}, "clean": {"rev-vdW-DF2": 0.95, "r²SCAN+rVV10": 1.0, "optB88-vdW": 1.01, "RPBE": 1.0}}, "top_above_the_products_eV": {"covered": {"rev-vdW-DF2": 0.49, "r²SCAN+rVV10": 0.52, "optB88-vdW": 0.51, "RPBE": 0.47, "range": "0.05 eV, 10% of their mean size (0.03 eV without RPBE)"}, "clean": {"rev-vdW-DF2": 0.65, "r²SCAN+rVV10": 0.78, "optB88-vdW": 0.57, "RPBE": 0.57}}, "reaction_energy_eV": {"covered": {"rev-vdW-DF2": 0.64, "r²SCAN+rVV10": 0.65, "optB88-vdW": 0.7, "RPBE": 0.71, "range": "0.07 eV, 10% of their mean size (0.06 eV without RPBE)", "signs": "agree"}, "clean": {"rev-vdW-DF2": 0.29, "r²SCAN+rVV10": 0.22, "optB88-vdW": 0.44, "RPBE": 0.43}}, "rise_of_the_top_from_the_clean_face_eV": {"rev-vdW-DF2": 0.85, "r²SCAN+rVV10": 0.99, "optB88-vdW": 0.87, "RPBE": 0.96, "range": "0.14 eV, 15% of their mean size (0.14 eV without RPBE)", "signs": "agree"}, "rates": {"about": "By transition-state theory, at kT/h over the highest in free energy of the top and the two sides, with no tunnelling, diffusion or count of equivalent paths. Where two fragments meet, a constant is per site, and is to be multiplied by both coverages. The adsorbate's atoms vibrate harmonically on a rigid slab, with imaginary modes and those under 50 cm⁻¹ raised to that, which understates the entropy of what is loosely bound. They leave out the layer's own vibrations and the entropy of its arrangements.", "°C": [200, 300, 400], "forward": {"rev-vdW-DF2_zero_point_change_to_the_top_eV": -0.08, "rev-vdW-DF2_prefactor_over_the_top_at_300_°C_per_s": "4.4e+12", "log10_rate_constant_per_s": {"rev-vdW-DF2": [1.5, 3.5, 4.9], "r²SCAN+rVV10": [1.0, 3.0, 4.5], "optB88-vdW": [0.6, 2.7, 4.2], "RPBE": [0.9, 3.0, 4.5], "range": [0.9, 0.8, 0.7], "range_without_RPBE": [0.9, 0.8, 0.7]}}, "backward": {"rev-vdW-DF2_zero_point_change_to_the_top_eV": -0.02, "rev-vdW-DF2_prefactor_over_the_top_at_300_°C_per_s": "9.1e+12", "log10_rate_constant_per_s": {"rev-vdW-DF2": [7.9, 8.8, 9.4], "r²SCAN+rVV10": [7.5, 8.5, 9.2], "optB88-vdW": [7.7, 8.6, 9.3], "RPBE": [8.1, 9.0, 9.6], "range": [0.6, 0.5, 0.4], "range_without_RPBE": [0.4, 0.3, 0.2]}}}, "in_rev-vdW-DF2": {"apart": {"cyclo[C(CHC)CHCHCHCH]*": "C to 3 Ru; C to 1 Ru (×5)", "CHCHCHC(CH)CHC*": "C to 3 Ru (×2); C to 1 Ru (×4); C to 2 Ru"}, "along_the_path": {"before": {"eV_against_the_top_on_the_structures_mesh": -0.79, "parting_C9–C11_Å": 1.44, "bonded": "C to 3 Ru; C to 1 Ru (×6)"}, "top": {"eV_against_the_top_on_the_structures_mesh": 0.0, "parting_C9–C11_Å": 2.01, "bonded": "C to 3 Ru; C to 1 Ru (×4); C to 2 Ru (×2)"}, "after": {"eV_against_the_top_on_the_structures_mesh": -0.37, "parting_C9–C11_Å": 2.62, "bonded": "C to 3 Ru; C to 1 Ru (×4); C to 2 Ru (×2)"}}, "at_the_top": {"bonds_to_the_slab_Å": {"C1–Ru(s)": [1.98, 2.0, 2.09], "C2–Ru(s)": [2.3], "C4–Ru(s)": [2.26], "C5–Ru(s)": [2.26], "C7–Ru(s)": [2.29], "C9–Ru(s)": [2.08, 2.37], "C11–Ru(s)": [2.14, 2.19]}, "own_bonds_Å": {"C1–C2": 1.42, "C2–C4": 1.49, "C4–C5": 1.42, "C5–C7": 1.47, "C7–C9": 1.43, "C4–C11": 1.49}, "bader_charge_e": -0.95, "bader_charges_e": {"C1": -0.45, "C2": -0.08, "C4": -0.07, "C5": -0.1, "C7": -0.09, "C9": -0.25, "C11": -0.27}, "work_function_eV": {"the_layer_alone": 5.46, "with_it": 4.67}, "wavenumbers_cm-1": "402i 148 192 232 312 362 393 435 480 525 540 552 594 634 699 757 777 789 828 866 877 962 1058 1076 1112 1146 1168 1233 1305 1327 1391 2969 3009 3034 3047 3078", "to_the_nearest_spectators_Å": ["H10–O(l) 2.58", "C1–O(l) 2.87", "C7–O(l) 3.50"], "structure_Å": "C1 0.00 0.00 1.27; C2 -1.17 0.01 2.07; H3 -1.43 -0.73 2.83; C4 -1.84 1.33 1.99; C5 -3.22 1.63 2.14; H6 -3.94 0.91 2.55; C7 -3.51 3.07 2.14; H8 -4.28 3.46 2.81; C9 -2.40 3.90 1.76; H10 -2.21 4.81 2.33; C11 -0.96 2.50 1.70; H12 -0.27 2.82 2.49; Ru(s) -1.37 -0.87 -0.05; Ru(s) 1.35 -0.87 0.11; Ru(s) 0.05 1.55 0.01; Ru(s) -2.78 1.38 -0.06; Ru(s) -3.99 3.76 0.01; Ru(s) -1.32 3.75 -0.01; O(l) -1.34 6.99 1.26; O(l) 1.29 -2.56 1.24; O(l) -6.76 2.22 1.16"}}, "run_times": ["a search for a fragment's layers with the learned potential PET-MAD (82 atoms): 707 s on 16 vCPUs (AMD EPYC).", "anneals by molecular dynamics, and relaxations with a learned potential, and not DFT (68 atoms): 100 s on one shared H100.", "relaxations with a learned potential, and not DFT (68 atoms): 1 s on one shared H100.", "rev-vdW-DF2 relaxation of a slab in our DFT code, 4 runs (68 atoms): 27 to 46 s each on 16 vCPUs (AMD EPYC).", "rev-vdW-DF2 single point on a slab in our DFT code, with a search for lower electronic states, 3 runs (68 to 80 atoms): 15 to 527 s each on 16 vCPUs (AMD EPYC).", "a search for a fragment's poses with the learned potential PET-MAD (76 atoms): 251 s on 16 vCPUs (AMD EPYC).", "a search for a step's saddles with the learned potential PET-MAD, 2 runs (76 to 80 atoms): 345 to 561 s each on 16 vCPUs (AMD EPYC, Intel Xeon).", "a search for a fragment's poses among spectators with the learned potential PET-MAD (80 atoms): 326 s on 16 vCPUs (Intel Xeon).", "rev-vdW-DF2 search for a saddle and its ends in our DFT code, with the learned potential PET-MAD choosing the steps (80 atoms): 1,851 s on 16 vCPUs (Intel Xeon).", "r²SCAN+rVV10 single point on a slab in our DFT code, with a search for lower electronic states, 2 runs (68 to 80 atoms): 116 to 134 s each on 16 vCPUs (AMD EPYC).", "optB88-vdW single point on a slab in our DFT code, with a search for lower electronic states, 2 runs (68 to 80 atoms): 42 to 61 s each on 16 vCPUs (AMD EPYC).", "RPBE single point on a slab in our DFT code, with a search for lower electronic states, 2 runs (68 to 80 atoms): 25 to 42 s each on 16 vCPUs (AMD EPYC).", "rev-vdW-DF2 force constants of an adsorbate by finite differences in our DFT code, 2 runs (80 atoms): 852 to 1,489 s each on 16 vCPUs (Intel Xeon)."]}